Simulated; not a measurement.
{"formula": "Ga2NpF6", "space_group": "P-3m1", "property": "phonon spectrum", "method": {"name": "harmonic phonons by finite displacements in r²SCAN+rVV10", "program": "Our DFT code for the forces and phonopy 4.13 for the interpolation, with our own scripts for the force constants and sums", "known_error": "In our tests of r²SCAN, 11 of 136 crystals with a measured structure had an imaginary mode, and in 7 crystals whose lowest mode was at 20i to 73i cm⁻¹, VASP's lay within 9 cm⁻¹ of it."}, "notes": ["The force constants are from frozen waves at 4 distinct wavevectors, on a superlattice that is at least 11 Å across.", "The LO–TO splitting is from Born charges and ε∞ found by perturbation theory in our DFT code with PBEsol+U, on the crystal as relaxed in PBEsol+U, with a U of 4 eV on Np, so the longitudinal modes and the highest frequency are less sure than the rest.", "The optical frequencies at Γ are without the shift of the longitudinal modes.", "The zone's boundary is listed only where a wave doubles the cell.", "The dispersion's lines are in the reciprocal axes of the conventional cell, and run from Γ up to the wave that doubles the primitive cell. A point with * is interpolated, which is least sure for the lowest branches, and can make a real mode imaginary. At ζ = 0 the longitudinal modes have their shift for that direction.", "A negative frequency is an imaginary one.", "The vibrations are calculated without spin–orbit coupling, which can shift them with such heavy atoms.", "We haven't tested the vibrations of any compound of Np, Pu, Am or Cm against measurement.", "The remaining notes are on the crystal's structure and ground state.", "A partly filled 5f shell has several states in r²SCAN, and a calculation can end in one that is up to 0.1 eV per atom above the lowest, with another gap and another ranking of the magnetic orders.", "The ground state's moments on neptunium are the spins alone, without the orbital moments that spin–orbit coupling brings. The real moments on neptunium, and their order, may be quite different, or they may vanish.", "r²SCAN puts the filled 5f levels of neptunium too high and the empty ones too low, so the real gap may be much wider than r²SCAN's, as it was by 1.5 to 2 eV in our tests of three dioxides. Spin–orbit coupling, which is left out, splits the 5f bands of neptunium, and may change the band gap markedly.", "r²SCAN+rVV10 can choose the wrong magnetic order, or give one to a crystal that really has none."], "caution": "Some of these results are doubtful; see the notes after them.", "values": {"has_imaginary_modes": true, "most_imaginary_frequency_cm-1": -37, "most_imaginary_at": "Γ", "highest_frequency_cm-1": 543, "optical_frequencies_at_gamma_cm-1": [-37, -37, 47, 87, 87, 94, 102, 102, 128, 141, 141, 156, 156, 166, 185, 185, 185, 225, 360, 360, 369, 369, 412, 532], "highest_longitudinal_frequency_at_gamma_cm-1": 542, "frequencies_at_zone_boundary_cm-1": {"L": [-25, 6, 38, 54, 85, 87, 96, 100, 100, 114, 124, 127, 127, 138, 139, 150, 158, 163, 167, 212, 221, 359, 371, 372, 427, 427, 527], "A": [17, 17, 27, 29, 29, 47, 73, 73, 95, 103, 103, 133, 142, 142, 152, 152, 161, 186, 186, 207, 232, 355, 355, 374, 374, 512, 541], "M": [22, 25, 29, 58, 73, 90, 95, 97, 100, 112, 117, 134, 135, 139, 142, 150, 166, 167, 170, 198, 205, 356, 372, 374, 417, 462, 529]}, "dispersion_cm-1": {"(ζ, 0, 0)": {"ζ = 0": [-37, -37, 0, 0, 0, 47, 87, 93, 94, 102, 102, 128, 141, 147, 156, 166, 169, 185, 185, 185, 225, 360, 360, 369, 412, 495, 532], "ζ = 1/4*": [-24, 5, 26, 41, 53, 61, 86, 97, 100, 106, 109, 120, 141, 147, 150, 159, 167, 177, 180, 189, 218, 358, 366, 371, 414, 479, 531], "ζ = 1/2": [22, 25, 29, 58, 73, 90, 95, 97, 100, 112, 117, 134, 135, 139, 142, 150, 166, 167, 170, 198, 205, 356, 372, 374, 417, 462, 529]}, "(ζ, ζ, 0)": {"ζ = 0": [-37, -37, 0, 0, 0, 47, 87, 93, 94, 102, 102, 128, 141, 147, 156, 166, 169, 185, 185, 185, 225, 360, 360, 369, 412, 495, 532], "ζ = 1/3*": [26, 46, 46, 68, 68, 81, 106, 106, 106, 108, 108, 119, 137, 145, 145, 145, 165, 165, 171, 198, 198, 358, 358, 379, 442, 442, 531], "ζ = 1/2": [22, 25, 29, 58, 73, 90, 95, 97, 100, 112, 117, 134, 135, 139, 142, 150, 166, 167, 170, 198, 205, 356, 372, 374, 417, 462, 529]}, "(0, 0, ζ)": {"ζ = 0": [-37, -37, 0, 0, 0, 47, 87, 87, 94, 102, 102, 128, 141, 141, 156, 156, 169, 185, 185, 216, 225, 360, 360, 369, 369, 532, 542], "ζ = 1/4*": [-28, -28, 19, 23, 23, 47, 81, 81, 95, 102, 102, 130, 142, 142, 154, 154, 166, 185, 185, 211, 229, 357, 357, 372, 372, 520, 543], "ζ = 1/2": [17, 17, 27, 29, 29, 47, 73, 73, 95, 103, 103, 133, 142, 142, 152, 152, 161, 186, 186, 207, 232, 355, 355, 374, 374, 512, 541]}}, "density_of_states": {"bin_width_cm-1": 40, "percent_of_modes": [7, 10, 21, 20, 10, 6, 0, 0, 4, 8, 3, 2, 1, 4], "percent_imaginary": 3.1}, "mean_frequency_cm-1": null, "zero_point_energy_meV_per_atom": null, "vibrational_entropy_J_per_K_mol_atoms": null, "isochoric_heat_capacity_J_per_K_mol_atoms": null}, "structure": {"cell": {"a": 5.827, "c": 6.071}, "sites": [["Ga", "2d", "1/3", "2/3", 0.4324], ["Np", "1a", 0, 0, 0], ["F", "6i", 0.1744, 0.8256, 0.2101]], "relaxed_in": "r²SCAN+rVV10", "starting_structure": "a calculated one from the Alexandria database"}, "ground_state": {"method": "r²SCAN+rVV10", "program": "our DFT code", "energy_above_hull_meV_per_atom": 288, "magnetic_order": "antiferromagnetic"}, "notes_on_the_results": {"notes": ["There are imaginary modes at 2 of the 4 wavevectors that were calculated. The lowest calculated mode is 37i cm⁻¹ at Γ. It has 94% of its kinetic energy on F. F moves furthest. So the crystal would distort at 0 K, unless zero-point motion prevents it. Heat can make such a structure stable, which harmonic phonons can't show.", "The sums over the modes don't count as values, since they need every mode to be real. With every imaginary mode, which is 3.1% of all, taken as a real one of the same size, the sums over the zone give a mean frequency of 182 cm⁻¹, a zero-point energy of 33.8 meV per atom, and at 298 K an entropy of 37.4 and a heat capacity of 22.8 J/(K·mol of atoms). The lowest gap in the spectrum runs from 232 to 355 cm⁻¹.", "The forces are those of its calculated antiferromagnetic order at 0 K."]}, "run_times": {"this_property": ["Our DFT code, r²SCAN+rVV10 single point, 31 runs (spin-polarised): from 28 s (18 atoms, 72 k-points) to 12 min (36 atoms, 36 k-points) on 16 vCPUs, summing to 3.1 h.", "Our DFT code, PBEsol+U single point, 4 runs (18 atoms, 36 k-points, spin-polarised): from 11 s to 17 s on 4 vCPUs (Intel Xeon), summing to 54 s.", "Our DFT code, PBEsol+U search for the lowest filling of the orbitals, 2 runs (18 atoms, 9 k-points, spin-polarised, light settings): 12 s to 7.2 min each on 4 vCPUs (Intel Xeon).", "Our DFT code, PBEsol+U relaxation, 3 runs (18 atoms, spin-polarised): from 12 s (36 k-points, 2 steps) to 85 s (36 k-points, 12 steps) on 16 vCPUs, summing to 1.9 min.", "Our DFT code, PBEsol+U single point with band energies, 3 runs (18 atoms, 144 k-points, spin-polarised): from 15 s (bands at 47 k-points) to 25 s (bands at 21 k-points) on 16 vCPUs (AMD EPYC), summing to 60 s.", "Our DFT code, PBEsol+U DFPT permittivity and Born charges with their ground state (18 atoms, 75 k-points, 256-point k-mesh for the field's response in a reduced basis, spin-polarised): 8.4 min on 16 vCPUs (Intel Xeon).", "phonopy, phonon spectrum and thermal properties from given force constants (9 atoms): 2 s on 4 vCPUs (AMD EPYC).", "phonopy, phonon density of states from given force constants (9 atoms): 2 s on 4 vCPUs (AMD EPYC).", "phonopy, phonon dispersion from given force constants (9 atoms): 4 s on 4 vCPUs (Intel Xeon).", "Together these used 54 vCPU-hours."]}}